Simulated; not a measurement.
{"step": "CH3CHCH* → CH2CHCH* + H*", "face": "MnP-type RhSi(011)", "about": "Part of a network of reactions for the thermal atomic layer deposition of RhSi on itself. The slab was cut from the crystal at rev-vdW-DF2's lattice (a = 5.570, b = 3.107, c = 6.393 Å), and is 7.0 Å thick, with its lowest 50% of atoms held and Si outermost. In rev-vdW-DF2 it had the lowest surface energy of 38 endings of 9 low-index faces that aren't polar, each in its smallest cell, at chemical potentials midway between those of the film's equilibria with its two neighbouring solids. In rev-vdW-DF2's tests of this slab with Cl, CO and an adatom, a finer k-mesh than the energies' moved an energy of adsorption by up to 0.02 eV (1.2%), and more held layers by 0.05 eV (3.8%), where the percentages are of those energies' mean size. The film is taken to be this form of the crystal, though it may grow in another, or be amorphous.", "method": "Plane-wave PAW DFT in our DFT code. rev-vdW-DF2 made the structures and vibrations, from starts that learned potentials proposed, and r²SCAN+rVV10, optB88-vdW and RPBE are single points on those structures. optB88-vdW is close kin to rev-vdW-DF2, so their agreement shows little, and RPBE has no dispersion, so it binds large fragments too weakly. A star marks what is adsorbed. Each fragment is alone in its cell on a clean face, where a film that grows is crowded and rough. Energies are electronic, with no zero-point energy unless they say so. The slab is Rh48Si48, with its lowest 48 atoms held, in a cell of 1.58 nm² by 25 Å, with a dipole correction. Its k-mesh is 2×2 shifted for structures and 2×2 shifted for energies, which are extrapolated from a Gaussian smearing of 0.2 eV. Each energy had a search for lower electronic states. rev-vdW-DF2's also tested for a magnet, and the other methods have spin only where it found one. Wavenumbers are with the slab held still, so by the reduced mass the stretch of a bond to one of its atoms is too low, by up to about half where that atom is much the lighter. Reactants and products are each at their lowest found, and apart, from runs that aren't among those timed here. Atoms count as bonded within 1.22 times the sum of their covalent radii plus 0.1 Å, and hollows of different stacking aren't told apart.", "search": "The learned potential PET-MAD began 18 scans and 40 guesses with the bonds half made, and refined the lowest, which it also tried at 24 other places. Another learned potential climbed from 32 copies of the lowest tops. DFT tried 4 of the lowest paths, and a lower one may exist. Moves between sites and conformers are taken to be faster than the step. One calculator jumped between all these structures, which is the likely cause of any warning on its trajectory's energy.", "known_errors": ["Against 15 barriers of small molecules on Ru, Rh, Ir and NiAl, derived from measurements (three are those of functionals that match molecular beams, one of them RPBE), the mean absolute error was 0.41 eV (46% of the mean size) in rev-vdW-DF2, 0.50 (55%) in r²SCAN+rVV10, 0.35 (39%) in optB88-vdW and 0.16 (18%) in RPBE. On average rev-vdW-DF2 put the 7 from the gas 0.56 eV (77%) too low, the 5 splittings on the surface 0.29 eV (31%) too low and the 3 recombinations 0.28 eV (22%) too high. In rev-vdW-DF2, 29 differences between them of over 0.2 eV (0.87 on average) were 58% off, and 86% had the right sign. So rev-vdW-DF2 missed our pass mark (0.2 eV and 25%, with differences under 50% off and 85% right in sign). RPBE met it. Trends between faces are barely tested. No measured case had a halogen, a precursor or a large ligand, or was on Mo or a silicide.", "A random 162 steps were searched again on PET-MAD alone, about three times as hard and from another seed. In rev-vdW-DF2 its top was over 0.1 eV lower (about 14% of a typical barrier) in 24, and that much higher in 11. Only 10 of the lower ones were converged saddles that lead to the products, and those were at most 0.5 eV lower.", "As a test of the program alone, VASP made r²SCAN+rVV10 single points on the same structures for 1099 steps of smaller fragments without spin. Its barriers differed from our DFT code's by a mean 0.004 eV (0.6% of their mean size), and by at most 0.03."], "outcome": "The top is a saddle that was converged on DFT's forces, with a negative curvature along its mode. DFT relaxations from its two sides gave the structures before and after it. Those could stop at 0.05 eV/Å, so either may be a shelf and no true minimum.", "top_above_the_reactants_eV": {"rev-vdW-DF2": 0.94, "r²SCAN+rVV10": 0.97, "optB88-vdW": 0.95, "RPBE": 1.23, "range": "0.29 eV, 28% of their mean size (0.03 eV without RPBE)"}, "reaction_energy_eV": {"rev-vdW-DF2": -0.1, "r²SCAN+rVV10": -0.2, "optB88-vdW": -0.06, "RPBE": 0.28, "range": "0.48 eV, 300% of their mean size (0.14 eV without RPBE)", "signs": "differ, but only by RPBE's"}, "rates": {"about": "By transition-state theory, at kT/h over the highest in free energy of the top and the two sides, with no tunnelling, diffusion or count of equivalent paths. Where two fragments meet, a constant is per site, and is to be multiplied by both coverages. The adsorbate's atoms vibrate harmonically on a rigid slab, with imaginary modes and those under 50 cm⁻¹ raised to that, which understates the entropy of what is loosely bound.", "°C": [200, 300, 400], "forward": {"rev-vdW-DF2_zero_point_change_to_the_top_eV": -0.15, "rev-vdW-DF2_prefactor_over_the_top_at_300_°C_per_s": "6.2e+11", "log10_rate_constant_per_s": {"rev-vdW-DF2": [3.4, 4.9, 5.9], "r²SCAN+rVV10": [3.0, 4.6, 5.7], "optB88-vdW": [3.2, 4.7, 5.8], "RPBE": [0.3, 2.3, 3.7], "range": [3.1, 2.6, 2.2], "range_without_RPBE": [0.4, 0.3, 0.2]}}, "backward": {"rev-vdW-DF2_zero_point_change_to_the_top_eV": -0.06, "rev-vdW-DF2_prefactor_over_the_top_at_300_°C_per_s": "2.7e+13", "log10_rate_constant_per_s": {"rev-vdW-DF2": [3.0, 4.8, 6.2], "r²SCAN+rVV10": [1.6, 3.7, 5.2], "optB88-vdW": [3.2, 5.0, 6.3], "RPBE": [3.9, 5.6, 6.8], "range": [2.3, 1.9, 1.6], "range_without_RPBE": [1.6, 1.3, 1.1]}}}, "in_rev-vdW-DF2": {"apart": {"CH3CHCH*": "C to 1 Si", "CH2CHCH*": "C to 1 Rh and 1 Si; C to 1 Si", "H*": "H to 1 Si"}, "along_the_path": {"before": {"eV_against_the_top_on_the_structures_mesh": -0.91, "parting_C5–H6_Å": 1.1, "bonded": "C to 1 Si"}, "top": {"eV_against_the_top_on_the_structures_mesh": 0.0, "parting_C5–H6_Å": 1.69, "bonded": "C to 1 Si; H to 1 Si"}, "after": {"eV_against_the_top_on_the_structures_mesh": -0.14, "parting_C5–H6_Å": 2.5, "bonded": "C to 1 Rh and 1 Si; H to 1 Si"}}, "at_the_top": {"bonds_to_the_slab_Å": {"C1–Si(s)": [1.85], "H6–Si(s)": [1.59]}, "own_bonds_Å": {"C1–H2": 1.1, "C1–C3": 1.41, "C3–H4": 1.1, "C3–C5": 1.38, "C5–H7": 1.09, "C5–H8": 1.09}, "bader_charge_e": -1.1, "bader_charges_e": {"C1": -0.77, "H2": 0.04, "C3": 0.02, "H4": 0.02, "C5": -0.05, "H6": -0.43, "H7": 0.04, "H8": 0.04}, "work_function_eV": {"clean": 4.84, "with_it": 4.65}, "largest_move_of_a_slab_atom_Å": 0.21, "wavenumbers_cm-1": "557i 60 139 174 315 344 440 592 675 706 786 922 969 1014 1082 1232 1295 1359 1429 1566 3000 3022 3029 3122", "structure_Å": "C1 0.00 0.00 1.60; H2 -1.05 0.32 1.61; C3 0.80 0.48 2.65; H4 0.38 1.27 3.28; C5 2.12 0.13 2.87; H6 2.92 1.10 1.73; H7 2.65 0.51 3.75; H8 2.55 -0.74 2.38; Si(s) 0.37 -1.16 0.20; Si(s) 2.89 1.44 0.17"}}, "run_times": ["a search for a fragment's poses with the learned potential PET-MAD (104 atoms): 556 s on 16 vCPUs (AMD EPYC).", "a search for a step's saddles with the learned potential PET-MAD (104 atoms): 758 s on 16 vCPUs (AMD EPYC).", "rev-vdW-DF2 search for a saddle and its ends in our DFT code, with the learned potential PET-MAD choosing the steps, 2 runs (104 atoms): 565 to 1,102 s each on 16 vCPUs (AMD EPYC).", "rev-vdW-DF2 relaxation of a slab in our DFT code (96 atoms): 34 s on 16 vCPUs (AMD EPYC).", "rev-vdW-DF2 single point on a slab in our DFT code, with a search for lower electronic states, 3 runs (96 to 104 atoms): 30 to 446 s each on 16 vCPUs (AMD EPYC, Intel Xeon).", "r²SCAN+rVV10 single point on a slab in our DFT code, with a search for lower electronic states, 2 runs (96 to 104 atoms): 138 to 238 s each on 16 vCPUs (AMD EPYC).", "optB88-vdW single point on a slab in our DFT code, with a search for lower electronic states, 2 runs (96 to 104 atoms): 26 to 54 s each on 16 vCPUs (AMD EPYC).", "RPBE single point on a slab in our DFT code, with a search for lower electronic states, 2 runs (96 to 104 atoms): 19 to 31 s each on 16 vCPUs (AMD EPYC).", "searches for saddles and their ends with a learned potential, and not DFT (104 atoms): 19 s on one shared H100.", "rev-vdW-DF2 force constants of an adsorbate by finite differences in our DFT code, 2 runs (104 atoms): 561 to 1,055 s each on 16 vCPUs (AMD EPYC, Intel Xeon)."]}